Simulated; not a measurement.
{"formula": "Li3AuHg2In3", "space_group": "P-62m", "property": "Mössbauer parameters", "of": {"nucleus": "197Au"}, "method": {"name": "r²SCAN", "program": "dft", "known_error": "Those of linear gold(I) were 11 to 38% too small, and those of square-planar gold(III) up to 1.9 mm/s off, most of all where the measured one is near zero."}, "notes": ["Spin–orbit coupling is left out, which can move the gradients at and beside Au, Hg and In. In our tests it moved some heavy elements' by next to nothing, and Bi's in Bi₂Se₃ by over half.", "The line was fitted to shifts from −1.47 to +2.45 mm/s, so one outside that range may be further off."], "structure": {"cell": {"a": 8.021, "c": 3.275}, "sites": [["Li", "3f", 0.3691, 0, 0], ["Au", "1a", 0, 0, 0], ["Hg", "2d", "1/3", "2/3", 0.5], ["In", "3g", 0.7107, 0, 0.5]], "relaxed_in": "r²SCAN", "starting_structure": "a calculated one from the Alexandria database"}, "values": {"sites": {"Au": {"isomer_shift_mm_per_s": null, "quadrupole_splitting_mm_per_s": 1.21, "Vzz_1e21_V_per_m2": 11.5, "asymmetry": 0, "Vzz_axis": "along c"}}}, "ground_state": {"method": "r²SCAN", "program": "dft", "energy_above_hull_meV_per_atom": 0, "magnetic_order": "none"}, "notes_on_the_results": {"notes": ["The parameters are for atoms at rest. Velocities are for the γ ray of 77.3 keV. The splitting has the sign of eQVzz, for the ground level's tabulated quadrupole moment Q of +547 mb (Stone, IAEA, INDC(NDS)-0833, 2021).", "At Au the isomer shift comes out as +3.31 mm/s.", "At Au, a coarser mesh of k-points changes the quadrupole splitting by 0.07 mm/s.", "By Löwdin's projections in the DFT code, Au's d orbitals hold 9.67 electrons, and dxy + dx²−y² − (dxz + dyz)/2 − dz² is +0.01, with z along the axis of Vzz. These counts move charge from anions to cations, so they compare only between sites with like neighbours, and to about 0.03 electron. A positive imbalance makes Vzz more positive, but uneven p orbitals, which aren't counted, often outweigh it.", "The isomer shift is against a source in Pt, from the density at the nucleus by a straight line that is fitted to the measured shifts of 12 sites. It misses those by nearly a fifth of their range, so the shift isn't given as a value."]}, "run_times": {"this_property": ["r²SCAN single point with electric field gradients (9 atoms, 2,500 k-points): 2.7 min on 4 vCPUs (Intel Xeon).", "r²SCAN single point with electric field gradients on a coarser k-mesh as a check (9 atoms, 1,216 k-points): 22 s on 4 vCPUs (Intel Xeon).", "r²SCAN single point (9 atoms, 540 k-points): 49 s on 4 vCPUs (Intel Xeon).", "Together these used 16 vCPU-minutes."]}}